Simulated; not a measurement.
{"formula": "BaMg2Ag2Sn2", "space_group": "R-3m", "property": "relaxed structure and formation energy", "method": {"name": "r²SCAN", "program": "dft", "known_error": "On alloys and other crystals with few anions or none in our tests, it missed measured formation enthalpies by 0.05 eV per atom and volumes by 1.5% on average. Its competing phases and elements may have used any of our builds. Put on one zero, their energies agreed within 0.13 meV per atom in nine of ten, but about one magnetic run in fifty ended in another state."}, "notes": ["A learned potential took the relaxation's first steps, and DFT finished it. No distortion of lower symmetry was looked for, except any that an order of spins or orbitals brings, so the crystal may be unstable against one.", "The values with spin–orbit coupling rest on a further run, with no atom moved. All the others leave it out.", "The hull is built from a list of measured and predicted phases of these elements, in the same method. Most of those were relaxed by a learned potential and then loosely by DFT, which in a few left the potential's cell as it was.", "In our tests the cohesive energies of 22 transition metals missed by 0.4 eV per atom on average, and a compound carries its elements' errors in proportion.", "The states at the Fermi level are averaged over about 0.1 eV.", "The formation energy is relative to bcc Ba, hcp Mg, fcc Ag and grey Sn.", "Our list of phases has no other structure of this formula, so none was compared.", "r²SCAN puts grey tin, the reference for Sn, about 0.1 eV per atom too far below white tin, the metal (against the real difference in Mehl et al., arXiv:2010.07168). So a metal's formation energy can be about 0.1 eV too high for each Sn atom, as our fit to measured intermetallics also finds, with a wide scatter. That changes its energy above the hull only where elemental Sn is a competing phase."], "structure": {"cell": {"a": 4.763, "c": 27.436}, "sites": [["Ba", "3a", 0, 0, 0], ["Mg", "6c", 0, 0, 0.1383], ["Ag", "6c", 0, 0, 0.4419], ["Sn", "6c", 0, 0, 0.2484]], "relaxed_in": "r²SCAN", "before_relaxation": {"source": "a calculated one from the Alexandria database", "space_group": "R-3m", "cell": {"a": 4.789, "c": 27.532}, "sites": [["Ba", "3a", 0, 0, 0], ["Mg", "6c", 0, 0, 0.1388], ["Ag", "6c", 0, 0, 0.4421], ["Sn", "6c", 0, 0, 0.2497]]}}, "values": {"formation_energy_eV_per_atom": -0.417, "energy_above_hull_meV_per_atom": 11, "cohesive_energy_eV_per_atom": 2.95, "band_gap_eV": 0.0, "states_at_fermi_level_per_eV_per_atom": 0.28, "unenhanced_sommerfeld_coefficient_mJ_per_K2_per_mol_of_atoms": 0.67, "density_g_per_cm3": 5.91, "volume_Å3_per_atom": 25.67, "magnetic_order": "none", "formation_energy_with_spin_orbit_eV_per_atom": -0.418, "band_gap_with_spin_orbit_eV": 0.0, "states_at_fermi_level_with_spin_orbit_per_eV_per_atom": 0.28, "dimensions_of_bonding": 3, "is_polar": false, "nearest_neighbours_Å": {"Ag–Sn": 2.83, "Mg–Ag": 2.87, "Ba–Sn": 3.6}, "neighbours": {"Ba": "6 Sn at 3.60 Å, 2 Mg at 3.79 Å and 6 Ag at 4.05 Å", "Mg": "3 Ag at 2.87 Å, 4 Sn (1 at 3.02 and 3 at 3.12 Å), 3 Mg at 3.16 Å and 1 Ba at 3.79 Å [3 more Ag at 3.63 Å]", "Ag": "3 Sn at 2.83 Å, 3 Mg at 2.87 Å, 1 Ag at 3.19 Å and 3 Ba at 4.05 Å [3 more Mg at 3.63 Å]", "Sn": "3 Ag at 2.83 Å, 4 Mg (1 at 3.02 and 3 at 3.12 Å) and 3 Ba at 3.60 Å"}, "lowest_mixture_of_other_formulas": [{"formula": "BaMgAgSn2", "space_group": "I-4m2", "share_of_atoms": 0.714, "formation_energy_eV_per_atom": -0.515, "structure_is_from": "Alexandria"}, {"formula": "MgAg", "space_group": "Pm-3m", "share_of_atoms": 0.286, "formation_energy_eV_per_atom": -0.211, "structure_is_from": "the Materials Project"}], "energy_above_that_mixture_meV_per_atom": 11}, "notes_on_the_results": {"notes": ["The relaxed crystal is itself among the listed phases, one from Alexandria.", "No moments survive from a start with parallel spins.", "Its electrons could fill whole bands, but these overlap the next by at least 1.18 eV."]}, "run_times": {"relaxation_and_ground_state": ["The learned potential PET-MAD, first guess at the structure, which DFT may not use (7 atoms): 13 s on 4 vCPUs (AMD EPYC).", "r²SCAN single point, 4 runs (7 atoms): from 8 s (50 k-points, spin-polarised) to 14 s (242 k-points, spin-polarised, light settings) on 4 vCPUs (AMD EPYC), summing to 44 s.", "r²SCAN relaxation (7 atoms, 256 k-points, 5 steps): 18 s on 4 vCPUs (AMD EPYC).", "r²SCAN single point with band energies (7 atoms, 256 k-points, bands at 154 k-points): 8 s on 16 vCPUs (AMD EPYC).", "r²SCAN single point with density of states (7 atoms, 108 k-points, 864-point k-mesh for the density of states): 15 s on 4 vCPUs (AMD EPYC).", "r²SCAN+SOC single point with density of states (7 atoms, 108 k-points, 864-point k-mesh for the density of states): 17 s on 16 vCPUs (AMD EPYC).", "Together these used 13 vCPU-minutes."]}}